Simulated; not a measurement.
{"formula": "CuAsSe", "space_group": "Pnma", "property": "relaxed structure and formation energy", "method": {"name": "r²SCAN", "program": "dft", "known_error": "On compounds other than oxides and halides in our tests, it missed measured formation enthalpies by 0.06 eV per atom and volumes by 1.6% on average. Its competing phases and elements may have used any of our builds. Put on one zero, their energies agreed within 0.13 meV per atom in nine of ten, but about one magnetic run in fifty ended in another state."}, "notes": ["A learned potential took the relaxation's first steps, and DFT finished it. No distortion of lower symmetry was looked for, except any that an order of spins or orbitals brings, so the crystal may be unstable against one.", "The hull is built from a list of measured and predicted phases of these elements, in the same method. Most of those were relaxed by a learned potential and then loosely by DFT, which in a few left the potential's cell as it was.", "In our tests the cohesive energies of 22 transition metals missed by 0.4 eV per atom on average, and a compound carries its elements' errors in proportion.", "The formation energy is relative to fcc Cu, black As (not its usual form) and trigonal Se.", "The relaxed crystal is itself among the listed phases, one from the Materials Project.", "r²SCAN puts Cu's and Ag's filled d levels too high, so such a compound's gap is typically 0.6 to 1.1 eV too narrow, and can close."], "caution": "Some of these results are doubtful; see the notes after them.", "structure": {"cell": {"a": 11.752, "b": 3.922, "c": 5.579}, "sites": [["Cu", "4c", 0.1681, 0.25, 0.0874], ["As", "4c", 0.0154, 0.25, 0.3589], ["Se", "4c", 0.3328, 0.25, 0.3414]], "relaxed_in": "r²SCAN", "before_relaxation": {"source": "a calculated one from the Materials Project", "space_group": "Pnma", "cell": {"a": 11.742, "b": 3.934, "c": 5.567}, "sites": [["Cu", "4c", 0.1678, 0.25, 0.0882], ["As", "4c", 0.0154, 0.25, 0.3598], ["Se", "4c", 0.3329, 0.25, 0.3423]]}}, "values": {"formation_energy_eV_per_atom": -0.172, "energy_above_hull_meV_per_atom": 0, "cohesive_energy_eV_per_atom": 3.27, "band_gap_eV": 0.0, "states_at_fermi_level_per_eV_per_atom": 0.09, "unenhanced_sommerfeld_coefficient_mJ_per_K2_per_mol_of_atoms": 0.21, "density_g_per_cm3": 5.62, "volume_Å3_per_atom": 21.43, "magnetic_order": "none", "dimensions_of_bonding": 3, "is_polar": false, "nearest_neighbours_Å": {"Cu–As": 2.35, "Cu–Se": 2.39}, "neighbours": {"Cu": "1 As at 2.35 Å and 3 Se (2 at 2.39 and 1 at 2.40 Å) [CuAsSe₃ tetrahedron, angles 104 to 112°]", "As": "1 Cu at 2.35 Å, 1 Se at 2.42 Å and 2 As at 2.54 Å", "Se": "3 Cu (2 at 2.39 and 1 at 2.40 Å) and 1 As at 2.42 Å"}, "shortest_distances_of_other_pairs_Å": {"Cu–Cu": 3.92}, "lowest_mixture_of_other_formulas": [{"formula": "Cu3AsSe4", "space_group": "I-42m", "share_of_atoms": 0.516, "formation_energy_eV_per_atom": -0.194, "structure_is_from": "the Materials Project"}, {"formula": "CuAs10", "space_group": "P-1", "share_of_atoms": 0.296, "formation_energy_eV_per_atom": -0.011, "structure_is_by_analogy": true}, {"formula": "Cu3Se2", "space_group": "P-42_1m", "share_of_atoms": 0.188, "formation_energy_eV_per_atom": -0.191, "structure_is_from": "the Materials Project"}], "energy_above_that_mixture_meV_per_atom": -33}, "measured": ["Measured on CuAsSe (Pbcn): density 5.5 g/cm³ (single crystal, measured density).", "Measured on CuAsSe (Pbcn): volume 21.29 Å³/atom (diffraction)."], "notes_on_the_results": {"notes": ["The states at the Fermi level are averaged over about 0.1 eV. Its bands overlap so little that this average may be what gives it most of them, so they and the Sommerfeld coefficient are only rough.", "Through its 3 Se, Cu shares corners with 6 Cu (Cu–Se–Cu 110°). That count leaves out As.", "Another structure of this formula, a measured one (COD 1528199) in space group Pbcn, lies 3 meV per atom above the crystal, which counts as a tie, and has nearly the same volume.", "No lower state came from starting with parallel spins.", "It has no gap, as the valence and conduction bands overlap, by at least 0.19 eV."]}, "run_times": {"relaxation_and_ground_state": ["The learned potential PET-MAD, first guess at the structure, which DFT may not use (12 atoms): 12 s on 4 vCPUs (AMD EPYC).", "r²SCAN single point, 5 runs (12 atoms): from 9 s (150 k-points, light settings) to 54 s (150 k-points, spin-polarised, light settings) on 4 vCPUs, summing to 2.4 min.", "r²SCAN relaxation (12 atoms, 140 k-points, 7 steps): 65 s on 4 vCPUs (Intel Xeon).", "r²SCAN single point with band energies, 3 runs (12 atoms, 180 k-points): from 27 s (bands at 153 k-points) to 86 s (bands at 513 k-points) on 4 vCPUs, summing to 2.3 min.", "Together these used 24 vCPU-minutes."]}}